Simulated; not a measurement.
{"formula": "Cu2InAlSe4", "space_group": "I-4", "property": "point defect", "of": {"defect": "Cu on In's site"}, "method": {"name": "r²SCAN supercell at one k-point, searched from several starting structures in PBEsol, corrected for its size, and set against HSE06's band edges", "program": "VASP 6.6.1, with our DFT code for the band edges and the permittivity, and pydefect 0.10.1 for the correction"}, "notes": ["Charges from +2 to −4 were calculated, in a supercell of 48 atoms whose images lie 10.7 Å apart. There, at one mean-value k-point, away from Γ, VASP relaxed 23 defect structures with PBEsol, and then, with r²SCAN, the best at each charge that the defect held. A relaxation stops, often at its first step in the second functional, once it is predicted to gain under 4 meV more in the first or 8 meV in the second, and that gain is counted. One that runs out of steps may have up to 50 meV left. The size correction (after Kumagai and Oba) uses a static permittivity of 10.8 to 11.3 by axis.", "The remaining notes are on the crystal's structure and ground state.", "r²SCAN puts Cu's and Ag's filled d levels too high, so such a compound's gap is typically 0.6 to 1.1 eV too narrow, and can close."], "caution": "Some of these results are doubtful; see the notes after them.", "values": {"host_band_gap_eV": 1.47, "stable_charges": [0, -1, -2], "further_charges_may_be_stable": true, "transition_levels": [{"charges": "0/-1", "above_valence_band_eV": null, "below_conduction_band_eV": null}, {"charges": "-1/-2", "above_valence_band_eV": 1.33, "below_conduction_band_eV": 0.14}], "formation_energy_with_fermi_level_at_valence_band_top_eV": {"0": null, "-1": 0.97, "-2": 2.3}, "formation_energy_with_fermi_level_in_mid_gap_eV": null, "growth_for_these_energies": {"favours_the_defect": "most", "chemical_potentials_from_elements_at_0_K_eV": {"Cu": -0.04, "In": -1.37}, "in_equilibrium_with": ["solid CuInSe₂ from the Materials Project", "solid Cu₂InSe₃ from OQMD"]}, "opposite_growth": {"chemical_potentials_from_elements_at_0_K_eV": {"Cu": 0.0, "In": -0.49}, "in_equilibrium_with": ["solid CuInSe₂ from the Materials Project", "solid InSe from the Materials Project"], "adds_to_formation_energy_eV": 0.83}, "unpaired_electrons": {"0": 2, "-1": 1, "-2": 0}}, "structure": {"cell": {"a": 5.697, "c": 11.364}, "sites": [["Cu", "2a", 0, 0, 0], ["Cu", "2c", 0, 0.5, 0.25], ["In", "2b", 0, 0, 0.5], ["Al", "2d", 0, 0.5, 0.75], ["Se", "8g", 0.2337, 0.2368, 0.8681]], "relaxed_in": "r²SCAN", "starting_structure": "a calculated one from the Materials Project"}, "ground_state": {"method": "r²SCAN", "program": "our DFT code", "energy_above_hull_meV_per_atom": 4, "magnetic_order": "none"}, "notes_on_the_results": {"notes": ["Aligned by the mean electrostatic potential, HSE06's valence-band top lies 0.64 eV below r²SCAN's, and its conduction-band bottom 0.13 eV above r²SCAN's, whose gap is 0.70 eV with the supercell's settings. Unless it is said below, a deep level stays put while those edges move, so its depth changes by that edge's shift.", "It isn't clear whether one of its orbitals shifts with a band edge from r²SCAN to HSE06, which leaves its donor level and its acceptor level unsettled.", "At a charge of −2, it has 4 Se at 2.43 Å, where In had 4 Se at 2.61 Å. At a charge of −1, with one unpaired electron, it has 4 Se at 2.43 Å, where In had 4 Se at 2.61 Å. At a charge of 0, with two unpaired electrons, it has 4 Se at 2.43 Å, where In had 4 Se at 2.61 Å.", "These energies put the crystal 4 meV per atom above its competing phases of other formulas, which is within the functional's error, so it is taken as level with them, which narrows the chemical potentials' range or fixes them.", "At a charge of −1 the defect can capture a hole from the valence-band top, which frees 0.82 eV. Its luminescence isn't settled, since its level (0/−1) turns on whether one of its orbitals moves with a band edge, which is in doubt, so these numbers are only for information. The atoms then move, by 0.8 amu^½ Å in mass-weighted distance, and give 0.05 eV to phonons, so the emission peaks at 0.77 eV. Of that relaxation, 0.04 eV is the correction for the cell's size, mostly for the ions' polarisation beyond it. The motion and its forces are only those within the cell. They relax too little within the cell for the phonons' energy to be told from noise, but by a classical estimate the band is 0.12 eV wide at half its height at 300 K. As it came, that energy is 28 meV, for a Huang–Rhys factor of 1.8, which is only for information. The two states' parabolas cross 2.9 eV up, which is the classical barrier to capture without light. Any error in HSE06's gap passes into these energies.", "Where Cu has a partly filled d or f shell, its levels are less sure, since r²SCAN misplaces such a shell. That near the conduction-band bottom, and at so high a charge, (−1/−2) may not lie in the gap at all, given the error of the correction for the cell's size.", "These numbers aren't settled, and are only for information. With the Fermi level at the valence-band top, the formation energy came out at 0.14 eV at a charge of 0. Counted from the valence-band top, the runs put the level (0/−1) at 0.82 eV. In mid-gap the formation energy came out at 0.14 eV.", "With the Fermi level at the valence-band top, the formation energy is 2.05 eV at a charge of +2, 1.59 eV at +1 and 7.73 eV at −4. By these runs those charges are never stable, and in a larger cell the defect may not keep them.", "With the Fermi level less than 0.50 eV below the conduction-band bottom its energy is below zero, so it would form until it had pushed the Fermi level back.", "The depth of the level (−1/−2) is nearly all the valence-band top's move to HSE06's and the size correction, so it may in truth be shallow. Each charge's spin was chosen at a k-point that splits degenerate levels, and in PBEsol unless another came close there, so a higher one may be the true one. Only the nearest neighbours are listed, so longer bonds may be left out."], "on_the_method": {"known_error": "This sort of defect wasn't checked systematically, but donors' levels deeper than 0.1 eV were 0.4 eV from measured ones on average, and anion vacancies' 0.6 eV; formation energies were 0.5 eV off for Schottky and Frenkel pairs, nearly all in halides, and a like calculation of neutral oxygen vacancies was 0.8 eV off."}}, "run_times": {"this_property": ["Our DFT code, r²SCAN single point (8 atoms, 4×4×4 k-mesh): 9 s on 4 vCPUs (Intel Xeon Platinum 8488C).", "Our DFT code, HSE06 single point (8 atoms, 75 k-points): 30 s on 16 vCPUs (Intel Xeon).", "Our DFT code, r²SCAN single point with band energies (8 atoms, 5×5×5 k-mesh, bands at 4 k-points): 11 s on 4 vCPUs (Intel Xeon 6975P-C).", "Our DFT code, r²SCAN DFPT Γ-point phonons, permittivity and Born charges with their ground state (8 atoms, 200 k-points, further k-points of its own for the field's response): 2.2 min on 16 vCPUs (AMD EPYC).", "pydefect, finite-size charge corrections, 27 runs: 1 to 3 s each on 4 vCPUs (AMD EPYC), summing to 48 s.", "Its runs, timed or not, include those on the perfect crystal, and any on an element, but not those behind its hull of competing phases."]}}